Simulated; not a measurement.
{"material": "AlN with Zn on 8.33% of the cation sites and O on 8.33% of the anion sites, stress-free", "wanted": "its permittivity, stiffness and piezoelectric constants", "series": ["AlN with 4 X on cation sites and 4 O on anion sites, in a cell of 48 formula units, stress-free: the element X changes", "AlN with n Zn on cation sites and n O on anion sites, in a cell of 48 formula units, stress-free: the number n changes", "Wurtzites with 4 Zn on cation sites and 4 O on anion sites, in a cell of 48 formula units, stress-free: the host changes"], "method": "Plane-wave PAW DFT in our DFT code, at 0 K, in a neutral periodic cell of 48 formula units, Al44Zn4N44O4, with a smooth cutoff centred at 570 eV (510 in HSE06). Structures were searched with the learned potential PET-MAD, and relaxed on the forces of r²SCAN+rVV10. The cations are in one fixed quasi-random arrangement. Vacancies and guest anions are on the lowest sites that a search of the stress-free phase found. The cell's a and c are relaxed, and it keeps its hexagonal shape. Values in r²SCAN, PBEsol, LDA and HSE06 are each relaxed again in that functional, on its own lattice. Gaps are between the last filled and the first empty level on four k-points that include Γ, after a search for lower electronic states. Optical permittivities and Born charges are by perturbation theory, on k-points that our DFT code refines. The ions' harmonic response, the stiffness and the Berry phases are by finite differences on the k-point (¼, ¼, ¼), and in HSE06 on those four points.", "definitions": "Permittivities are relative and at fixed strain, stiffnesses are at fixed field, and piezoelectric constants are the proper ones. All are those of one domain, with no part from moving walls, hopping defects or a change of phase. Axis 3 is c, from a cation to the anion that it bonds along c, and the tensors are averaged about it. d33f = e33/C33 and e31f = e31 − e33·C13/C33 are a clamped film's, kt² = e33²/(e33² + ε₀·ε33·C33), and the sound speed is the longitudinal one at open circuit. The effective polar frequency is that at which one vibration with all the Born charges' strength would give the ions' part of the permittivity. The shifts are means along axis 3, for a field or a strain along it, and linearity is tested only there. Coordinations are Hoppe's effective ones.", "known_errors": ["Mean errors of r²SCAN+rVV10 against measurements at room temperature, with marks that were set beforehand: undoped wurtzites' stiffness, 5% on 15 values (mark 10%); undoped wurtzites' piezoelectric constants, 17% on 6 values (mark 20%); undoped wurtzites' static permittivity, 8% on 5 values (mark 15%); AlScN's stiffness, 5% on 14 values (mark 10%) and 8% on 6 changes with doping (mark 50%); AlScN's piezoelectric constants e, 10% on 11 values (mark 20%) and 22% on 2 changes with doping (mark 50%); AlScN's piezoelectric constants d, 13% on 7 values (mark 30%); d33 in wurtzite alloys other than AlScN, 57% on 4 values (mark 30%), which misses; their gain in d33, 37% on 6 changes with doping (mark 50%); AlN alloys' coupling, 36% on 7 values (mark 30%) and 65% on 2 changes with doping (mark 50%), which misses; AlN alloys' sound speed, 6% on 5 values (mark 7%) and 20% on 3 changes with doping (mark 50%); AlN alloys' static permittivity, 19% on 8 values (mark 20%); wurtzites' optical permittivity, 12% on 11 values (mark 10%) and 37% on 5 changes with doping (mark 50%), which misses.", "For AlN and its alloys alone, the sizes were off by these amounts: static permittivity −35 to +15% (9 values); constants e −13 to +24% (14 values); constants d −22 to +28% (9 values); coupling −4 to +94% (7 values); stiffness −16 to +14% (19 values); optical permittivity −6 to −3% (3 values).", "Most alloys' measured values are films' or resonators', and laboratories differ by up to about half, so that error may not all be the method's. Strained films, GaN's piezoelectric constants and hosts other than AlN, GaN and ZnO weren't checked against measurements.", "Against denser k-meshes, in three alloys, the semilocal permittivities, stiffnesses and e33 moved by 0.2% at most, and the shears' e by under 2%.", "In 8 polar cells VASP, along our DFT code's patterns of shifts, differed on average by 12.6% in the ions' part of ε33, 1.2% in e33 and 0.3% in C33.", "In 12 nitride alloys, the standard deviation between two or three quasi-random arrangements was 0 to 8% in e33, 1 to 12% in d33f and 0 to 5% in ε33."], "phases": {"wurtzite": {"static_permittivity_33": {"r²SCAN+rVV10": 9.28, "r²SCAN": 9.31, "PBEsol": 9.94, "LDA": 9.65, "HSE06": 9.28}, "static_permittivity_11": {"r²SCAN+rVV10": 7.91, "r²SCAN": 7.94, "PBEsol": 8.44, "LDA": 8.22, "HSE06": 7.88}, "optical_permittivity_33": {"r²SCAN+rVV10": 4.37, "r²SCAN": 4.36, "PBEsol": 4.76, "LDA": 4.66, "HSE06": 4.28}, "optical_permittivity_11": {"r²SCAN+rVV10": 4.19, "r²SCAN": 4.17, "PBEsol": 4.54, "LDA": 4.45, "HSE06": 4.11}, "e33_C_per_m2": {"r²SCAN+rVV10": 1.45, "r²SCAN": 1.4, "PBEsol": 1.52, "LDA": 1.58, "HSE06": 1.47}, "e31_C_per_m2": {"r²SCAN+rVV10": -0.56, "r²SCAN": -0.53, "PBEsol": -0.58, "LDA": -0.61, "HSE06": -0.55}, "e15_C_per_m2": {"r²SCAN+rVV10": -0.32, "r²SCAN": -0.3, "PBEsol": -0.34, "LDA": -0.36, "HSE06": -0.32}, "d33_pm_per_V": {"r²SCAN+rVV10": 5.2, "r²SCAN": 5.0, "PBEsol": 6.0, "LDA": 5.9, "HSE06": 5.3}, "d31_pm_per_V": {"r²SCAN+rVV10": -2.1, "r²SCAN": -2.0, "PBEsol": -2.5, "LDA": -2.5, "HSE06": -2.2}, "d15_pm_per_V": {"r²SCAN+rVV10": -2.9, "r²SCAN": -2.7, "PBEsol": -3.3, "LDA": -3.4, "HSE06": -2.8}, "d33f_pm_per_V": {"r²SCAN+rVV10": 3.92, "r²SCAN": 3.8, "PBEsol": 4.43, "LDA": 4.39, "HSE06": 4.01}, "e31f_C_per_m2": {"r²SCAN+rVV10": -0.98, "r²SCAN": -0.93, "PBEsol": -1.05, "LDA": -1.1, "HSE06": -0.99}, "thickness_coupling_kt2_percent": {"r²SCAN+rVV10": 6.5, "r²SCAN": 6.1, "PBEsol": 7.1, "LDA": 7.5, "HSE06": 6.7}, "C33_GPa": {"r²SCAN+rVV10": 371, "r²SCAN": 370, "PBEsol": 343, "LDA": 360, "HSE06": 366}, "C11_GPa": {"r²SCAN+rVV10": 382, "r²SCAN": 381, "PBEsol": 354, "LDA": 373, "HSE06": 380}, "C12_GPa": {"r²SCAN+rVV10": 136, "r²SCAN": 133, "PBEsol": 131, "LDA": 139, "HSE06": 135}, "C13_GPa": {"r²SCAN+rVV10": 108, "r²SCAN": 105, "PBEsol": 106, "LDA": 112, "HSE06": 108}, "C44_GPa": {"r²SCAN+rVV10": 112, "r²SCAN": 113, "PBEsol": 102, "LDA": 106, "HSE06": 113}, "sound_speed_along_c_km_per_s": {"r²SCAN+rVV10": 10.62, "r²SCAN": 10.6, "PBEsol": 10.28, "LDA": 10.43, "HSE06": 10.57}, "gap_eV": {"r²SCAN+rVV10": 4.04, "r²SCAN": 4.05, "PBEsol": 3.38, "LDA": 3.62, "HSE06": 4.86}, "lattice_constants_A": {"r²SCAN+rVV10": [3.112, 4.991], "r²SCAN": [3.117, 4.998], "PBEsol": [3.121, 5.002], "LDA": [3.096, 4.962], "HSE06": [3.115, 4.988]}, "what_explains_them_in_r²SCAN+rVV10": {"c_over_a": 1.604, "mean_u": 0.3808, "least_and_most_buckling_of_a_column_A": [0.51, 0.62], "volume_per_cation_site_A3": 20.94, "density_g_per_cm3": 3.518, "by_element": {"Al": {"coordination": 4.0, "bond_A": 1.883, "bader_charge_e": 2.5, "born_charge_11_33_e": [2.54, 2.69], "shift_against_N_pm_per_MV_per_cm": 0.21, "shift_against_N_pm_per_percent_of_strain": 0.93}, "Zn": {"coordination": 3.7, "bond_A": 2.003, "bader_charge_e": 1.12, "born_charge_11_33_e": [1.8, 1.98], "shift_against_N_pm_per_MV_per_cm": 0.27, "shift_against_N_pm_per_percent_of_strain": 1.45}, "N": {"coordination": 4.0, "bond_A": 1.888, "bader_charge_e": -2.45, "born_charge_11_33_e": [-2.5, -2.65]}, "O": {"coordination": 3.4, "bond_A": 1.9, "bader_charge_e": -1.7, "born_charge_11_33_e": [-2.31, -2.43], "shift_against_N_pm_per_MV_per_cm": -0.03, "shift_against_N_pm_per_percent_of_strain": 0.18}}, "largest_shear_stress_that_the_held_shape_leaves_GPa": 0.2, "vacancies'_and_guest_anions'_sites": [{"what": "O", "bonded_sites": ["Al", "Al", "Al", "Zn"], "nearest_dopant_A": 1.9}, {"what": "O", "bonded_sites": ["Al", "Al", "Al", "Zn"], "nearest_dopant_A": 1.9}, {"what": "O", "bonded_sites": ["Al", "Al", "Zn", "Zn"], "nearest_dopant_A": 1.9}, {"what": "O", "bonded_sites": ["Al", "Al", "Al", "Zn"], "nearest_dopant_A": 1.9}], "effective_polar_frequency_11_33_per_cm": [646, 596], "ions'_part_of_the_permittivity_33": {"linear": 4.9, "between fields of ±1 MV/cm": 4.9}, "with_the_ions_clamped": {"e33_C_per_m2": -0.46, "C33_GPa": 462}, "ions'_part_of_e33_C_per_m2": {"linear": 1.91, "between strains of ±0.5%": 1.91}}}}, "changes": {"from": "AlN, stress-free", "the wurtzite phase's static permittivity along c": {"r²SCAN+rVV10": 0.13, "r²SCAN": 0.14, "PBEsol": 0.15, "LDA": 0.12, "HSE06": 0.13, "methods_agree_on_the_sign": "yes"}, "the wurtzite phase's e33, in C/m²": {"r²SCAN+rVV10": -0.06, "r²SCAN": -0.06, "PBEsol": -0.07, "LDA": -0.06, "HSE06": -0.06, "methods_agree_on_the_sign": "yes"}, "the wurtzite phase's d33 with its plane clamped, in pm/V": {"r²SCAN+rVV10": 0.0, "r²SCAN": -0.01, "PBEsol": -0.05, "LDA": -0.04, "HSE06": -0.01, "methods_agree_on_the_sign": "too close to tell"}, "the wurtzite phase's thickness coupling kt², in %": {"r²SCAN+rVV10": -0.3, "r²SCAN": -0.3, "PBEsol": -0.5, "LDA": -0.4, "HSE06": -0.4, "methods_agree_on_the_sign": "yes"}, "the wurtzite phase's C33, in GPa": {"r²SCAN+rVV10": -13, "r²SCAN": -14, "PBEsol": -11, "LDA": -11, "HSE06": -15, "methods_agree_on_the_sign": "yes"}}, "r²SCAN+rVV10_structure_of_the_wurtzite_phase": {"cell_A": [[9.337, 0.0, 0.0], [0.0, 10.782, 0.0], [0.0, 0.0, 9.982]], "fractional_positions": {"Al": "0.9994 0.0002 0.9994; 0.1664 0.2497 0.0000; 0.9996 0.1661 0.2494; 0.1649 0.4163 0.2456; 0.9987 0.9991 0.4989; 0.1656 0.2473 0.4996; 0.0001 0.1671 0.7487; 0.1648 0.4164 0.7536; 0.9995 0.5006 0.9998; 0.1658 0.7493 0.0002; 0.0003 0.6679 0.2498; 0.1651 0.9157 0.2490; 0.9950 0.5007 0.5004; 0.1654 0.7519 0.5001; 0.0001 0.6664 0.7495; 0.1657 0.9165 0.7515; 0.3327 0.9996 0.9989; 0.4998 0.2491 0.0006; 0.3328 0.1670 0.2493; 0.4990 0.4124 0.2485; 0.5004 0.2495 0.4997; 0.3343 0.1656 0.7507; 0.3335 0.5007 0.0032; 0.4996 0.7494 0.0003; 0.3322 0.6694 0.2513; 0.4992 0.9159 0.2438; 0.5016 0.7476 0.5016; 0.3311 0.6701 0.7514; 0.4987 0.9168 0.7526; 0.6670 0.9994 0.9997; 0.8328 0.2487 0.9986; 0.6663 0.1647 0.2494; 0.8355 0.4131 0.2498; 0.6703 0.9992 0.4997; 0.8313 0.2486 0.4995; 0.6650 0.1648 0.7483; 0.8337 0.4160 0.7500; 0.6668 0.4996 0.9955; 0.8345 0.7505 0.9993; 0.8354 0.9161 0.2487; 0.6689 0.5001 0.5031; 0.8344 0.7491 0.5013; 0.6683 0.6670 0.7490; 0.8340 0.9169 0.7494", "Zn": "0.3198 0.0068 0.5049; 0.5090 0.4109 0.7562; 0.3478 0.5057 0.4948; 0.6677 0.6786 0.2553", "N": "0.9998 0.0020 0.1889; 0.1651 0.2512 0.1904; 0.9989 0.1672 0.4403; 0.0001 0.0011 0.6899; 0.1677 0.2532 0.6888; 0.0003 0.1672 0.9391; 0.1669 0.4172 0.9423; 0.9982 0.4997 0.1910; 0.1660 0.7487 0.1890; 0.0008 0.6637 0.4408; 0.1554 0.9126 0.4355; 0.0024 0.4983 0.6888; 0.1655 0.7501 0.6909; 0.0002 0.6652 0.9389; 0.1651 0.9158 0.9422; 0.3328 0.0005 0.1916; 0.5009 0.2473 0.1900; 0.3320 0.1792 0.4350; 0.5136 0.4122 0.4350; 0.3325 0.9984 0.7026; 0.4990 0.2405 0.6866; 0.3323 0.1673 0.9420; 0.4990 0.4171 0.9566; 0.3325 0.5001 0.1960; 0.4904 0.7533 0.1866; 0.3332 0.6787 0.4390; 0.4986 0.7500 0.6912; 0.3327 0.6656 0.9398; 0.5008 0.9163 0.9421; 0.6668 0.9987 0.1907; 0.8326 0.2489 0.1897; 0.6665 0.1629 0.4392; 0.8339 0.4153 0.4380; 0.6657 0.9970 0.6882; 0.8327 0.2494 0.6899; 0.6665 0.1658 0.9395; 0.8339 0.4161 0.9415; 0.8439 0.7540 0.1857; 0.6677 0.6661 0.4524; 0.8325 0.9152 0.4398; 0.6764 0.5041 0.6899; 0.8356 0.7513 0.6919; 0.6671 0.6660 0.9417; 0.8331 0.9174 0.9391", "O": "0.1514 0.4111 0.4349; 0.5155 0.9097 0.4333; 0.3179 0.5072 0.6988; 0.6692 0.4849 0.1844"}}, "run_times": ["one phase's search with PET-MAD, and its r²SCAN+rVV10 relaxations in our DFT code, 2 runs (96 atoms): 1,018 to 2,357 s each on 8 vCPUs (Intel Xeon).", "r²SCAN+rVV10 relaxations and responses to fields and strains, for 1 phase, in our DFT code (96 atoms): 931 s on 16 vCPUs (Intel Xeon).", "the phases relaxed again in r²SCAN, in our DFT code, with steps from PET-MAD (96 atoms): 33 s on 8 vCPUs (AMD EPYC).", "r²SCAN relaxations and responses to fields and strains, for 1 phase, in our DFT code (96 atoms): 296 s on 16 vCPUs (AMD EPYC).", "the phases relaxed again in PBEsol, in our DFT code, with steps from PET-MAD (96 atoms): 25 s on 8 vCPUs (AMD EPYC).", "PBEsol relaxations and responses to fields and strains, for 1 phase, in our DFT code (96 atoms): 255 s on 16 vCPUs (AMD EPYC 9R45).", "the phases relaxed again in LDA, in our DFT code, with steps from PET-MAD (96 atoms): 34 s on 8 vCPUs (AMD EPYC).", "LDA relaxations and responses to fields and strains, for 1 phase, in our DFT code (96 atoms): 231 s on 16 vCPUs (AMD EPYC 9R45).", "HSE06 relaxations and responses to fields and strains, for 1 phase, in our DFT code (96 atoms): 110 s on one H100."]}